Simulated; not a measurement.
{"formula": "KLiGa2Br8", "space_group": "R-3", "property": "band gap", "method": {"name": "HSE06, without phonons or spin–orbit coupling, but for the values that name the coupling", "program": "dft"}, "notes": ["The change that spin–orbit coupling makes to the gap is from HSE06 made self-consistent with it."], "values": {"band_gap_eV": 4.76, "gap_type": "direct", "valence_top_at": "Γ", "conduction_bottom_at": "Γ", "least_direct_gap_eV": 4.76, "band_gap_with_spin_orbit_eV": 4.59, "least_direct_gap_with_spin_orbit_eV": 4.59}, "structure": {"cell": {"a": 6.595, "c": 28.147}, "sites": [["K", "3a", 0, 0, 0], ["Li", "3b", 0, 0, 0.5], ["Ga", "6c", 0, 0, 0.2488], ["Br", "6c", 0, 0, 0.3316], ["Br", "18f", -0.0006, 0.323, 0.8907]], "relaxed_in": "r²SCAN+rVV10", "starting_structure": "a calculated one from the Alexandria database"}, "ground_state": {"method": "r²SCAN+rVV10", "program": "dft", "energy_above_hull_meV_per_atom": 12, "band_gap_eV": 4.05, "magnetic_order": "none"}, "notes_on_the_results": {"on_the_method": {"known_error": "In our tests on ten ionic halides to which it gave 4 to 6 eV, HSE06 was 1.1 to 2.6 eV narrower than the measured band gap."}}, "run_times": {"this_property": ["HSE06 single point with band energies (12 atoms, 25 k-points, bands at 6 k-points): 28 s on 16 vCPUs (Intel Xeon).", "r²SCAN+SOC single point with band energies (12 atoms, 25 k-points, with a search for the band edges over many further k-points): 11 s on 16 vCPUs (Intel Xeon).", "HSE06+SOC single point (12 atoms, 25 k-points): 72 s on 16 vCPUs (Intel Xeon).", "r²SCAN single point, 2 runs (12 atoms): 10 s (32 k-points) and 19 s (108 k-points) on 4 vCPUs (Intel Xeon).", "r²SCAN single point with band energies (12 atoms, 32 k-points, bands at 50 k-points): 5 s on 16 vCPUs (Intel Xeon).", "r²SCAN single point with band energies (12 atoms, 32 k-points, bands at 40 k-points): 18 s on 4 vCPUs (Intel Xeon).", "Together these used 34 vCPU-minutes."]}}